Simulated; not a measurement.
{"formula": "C6H2N3Cl3", "space_group": "P2_1", "property": "refractive index and optical absorption", "method": {"name": "r²SCAN+rVV10 by independent particles, moved to HSE06's gap, without excitons, local fields, phonons or spin–orbit coupling", "program": "dft", "known_error": "In our tests on three crystals of molecules or rare-gas atoms the refractive index was 6 to 9% too high, partly because their relaxed cells are denser than the measured ones."}, "notes": ["Local fields, which are strong in a molecule or a molecular ion, would lower the index most along its bonds, and can halve the birefringence.", "The onsets rest on HSE06's gap, which is too narrow in such crystals, and leave out excitons, which lower a real edge and so take back much of that error, or reverse it. In our two tests, that gap lay 0.3 and 0.4 eV above the measured edge of absorption.", "Coordinates of k are in the reciprocal axes of the conventional cell.", "The remaining notes are on the crystal's structure and ground state.", "In a crystal of molecules, the gap in r²SCAN+rVV10 was typically 35 to 45% narrower than by G₀W₀ in our tests."], "structure": {"cell": {"a": 3.717, "b": 12.933, "c": 8.258, "beta": 101.71}, "sites": [["C", "2a", 0.0352, 0, 0.4237], ["C", "2a", 0.0567, 0.0266, 0.2635], ["C", "2a", 0.1541, 0.0708, 0.5494], ["C", "2a", 0.1966, 0.1212, 0.2269], ["C", "2a", 0.2997, 0.1674, 0.5192], ["C", "2a", 0.3143, 0.1904, 0.3544], ["H", "2a", 0.0803, 0.4267, 0.5492], ["H", "2a", 0.2122, 0.1418, 0.1018], ["N", "2a", 0.4142, 0.2457, 0.6351], ["N", "2a", 0.3727, 0.7293, 0.0781], ["N", "2a", 0.519, 0.2279, 0.7836], ["Cl", "2a", 0.1088, 0.4414, 0.8958], ["Cl", "2a", 0.1008, 0.0382, 0.7463], ["Cl", "2a", 0.4777, 0.3091, 0.3081]], "relaxed_in": "r²SCAN+rVV10", "starting_structure": "a measured one from the Crystallography Open Database"}, "values": {"refractive_index_at_long_wavelengths": 1.9, "electronic_permittivity": 3.61, "refractive_index_at_589_nm": 1.97, "refractive_index_at_589_nm_by_polarisation": {"along a": 1.64, "along b": 1.93, "perpendicular to the ab plane": 2.28}, "birefringence_at_long_wavelengths": 0.558, "birefringence_at_589_nm": 0.633, "abbe_number": 18, "onset_of_direct_absorption_at_1_per_μm_eV": 4.24, "onset_above_band_gap_eV": 0.16, "onset_of_direct_absorption_at_10_per_μm_eV": 4.35, "direct_absorption_at_589_nm_per_μm": 0, "efficiency_of_an_ideal_solar_cell_0.5_μm_thick_by_direct_absorption_percent": 0.0}, "ground_state": {"method": "r²SCAN+rVV10", "program": "dft", "energy_above_hull_meV_per_atom": 337, "magnetic_order": "none"}, "notes_on_the_results": {"notes": ["Every transition is moved up by 0.89 eV, which makes the least direct gap 4.24 eV, as in HSE06. The band gap in HSE06 is 4.08 eV, and without phonons nothing is absorbed between the two.", "The transition across r²SCAN+rVV10's least direct gap, at the zone-boundary point k = (0, 0, 0.5), is weak: its Kane energy 2|p|²/m is 0.15 eV, as a mean over polarisations. That is summed over the 2 transitions within about 0.03 eV of the lowest. The first transition at that point whose mean Kane energy is 1 eV or more lies 0.49 eV higher.", "The polarisations' onsets lie close together: their spread, from where one reaches 1 per μm to where all do, is 0.08 eV.", "Up to 11 eV, the mean ε₂, smoothed by 0.1 eV, has 6 peaks, of which the lowest in energy and the most prominent are 8.7 at 4.8 eV, 4.4 at 5.7 eV, 3.0 at 6.4 eV and 2.7 at 10.5 eV."]}, "run_times": {"this_property": ["HSE06 single point with band energies (28 atoms, 20 k-points, bands at 7 k-points): 30 s on 16 vCPUs (AMD EPYC).", "r²SCAN+rVV10 single point with independent-particle optics (28 atoms, 48 k-points, 146 bands, k·p interpolation between the k-points): 23 s on 16 vCPUs (AMD EPYC).", "r²SCAN+rVV10 single point with independent-particle optics (28 atoms, 48 k-points, 1 k-point for the optics, 44 empty bands): 24 s on 16 vCPUs (AMD EPYC).", "Together these used 21 vCPU-minutes."]}}